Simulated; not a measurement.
{"formula": "La3Rh2PtIn3", "space_group": "P-62m", "property": "electric field gradients and quadrupole couplings", "method": {"name": "r²SCAN", "program": "dft", "known_error": "These runs use's own PAW data, which differ from the ground state's."}, "notes": ["The gradients are for atoms at rest. Vzz is the tensor's principal value of largest size. A coupling is the size of eQVzz/h, for the isotope's tabulated quadrupole moment Q (Stone, IAEA, INDC(NDS)-0833, 2021).", "Spin–orbit coupling is left out, which can move the gradients at and beside Pt and In. In our tests it moved some heavy elements' by next to nothing, and Bi's in Bi₂Se₃ by over half.", "We haven't compared a gradient at Pt with measurement, so the known error doesn't cover it."], "caution": "Some of these results are doubtful; see the notes after them.", "values": {"sites": {"La": {"Vzz_1e21_V_per_m2": 7.28, "asymmetry": 0.41, "isotope": "139La", "quadrupole_coupling_size_MHz": 36.3, "highest_NQR_line_MHz": 7.64}, "Rh": {"Vzz_1e21_V_per_m2": 12.4, "asymmetry": 0.0}, "Pt": {"Vzz_1e21_V_per_m2": 4.76, "asymmetry": 0.0, "Vzz_axis": "along c"}, "In": {"Vzz_1e21_V_per_m2": 2.55, "asymmetry": 0.05, "isotope": "115In", "quadrupole_coupling_size_MHz": 47.6, "highest_NQR_line_MHz": 7.94}}}, "structure": {"cell": {"a": 7.647, "c": 4.173}, "sites": [["La", "3f", 0.4144, 0, 0], ["Rh", "2d", "1/3", "2/3", 0.5], ["Pt", "1a", 0, 0, 0], ["In", "3g", 0.7522, 0, 0.5]], "relaxed_in": "r²SCAN", "starting_structure": "a calculated one from the Open Quantum Materials Database"}, "ground_state": {"method": "r²SCAN", "program": "dft", "energy_above_hull_meV_per_atom": 26, "magnetic_order": "none"}, "notes_on_the_results": {"notes": ["At Pt, a coarser mesh of k-points changes the gradient by 12%.", "By Löwdin's projections in the DFT code, Pt's d orbitals hold 9.02 electrons, and dxy + dx²−y² − (dxz + dyz)/2 − dz² is +0.04, with z along the axis of Vzz. These counts move charge from anions to cations, so they compare only between sites with like neighbours, and to about 0.03 electron. A positive imbalance makes Vzz more positive, but uneven p orbitals, which aren't counted, often outweigh it.", "The gradient at Pt is what is left of large parts that cancel.", "At La, Rh and In, a coarser mesh of k-points may change the gradient by up to a quarter, or by 0.04 × 10²¹ V/m² where it is small."]}, "run_times": {"this_property": ["r²SCAN single point with electric field gradients (9 atoms, 2,420 k-points): 4.5 min on 4 vCPUs (Intel Xeon).", "r²SCAN single point with electric field gradients on a coarser k-mesh as a check (9 atoms, 1,215 k-points): 41 s on 4 vCPUs (Intel Xeon).", "r²SCAN single point (9 atoms, 588 k-points): 42 s on 4 vCPUs (AMD EPYC).", "Together these used 24 vCPU-minutes."]}}